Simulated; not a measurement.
{"formula": "Zr2FeNiSb2", "space_group": "R3m", "property": "Mössbauer parameters", "of": {"nucleus": "57Fe"}, "method": {"name": "r²SCAN", "program": "dft", "known_error": "In our tests its isomer shifts missed 37 measured ones by 0.07 mm/s on average, and its splittings were typically a quarter off, but far more in FeSi, FeP and FeSe and where d orbitals are nearly degenerate."}, "notes": ["The parameters are for atoms at rest. Velocities are for the γ ray of 14.41 keV. The splitting has the sign of eQVzz, for the excited level's tabulated quadrupole moment Q of +160 mb (Stone, IAEA, INDC(NDS)-0833, 2021).", "The isomer shift is against α-iron, at room temperature, from the density at the nucleus by a straight line that is fitted to the measured shifts of 37 sites.", "Spin–orbit coupling is left out, which can move the gradients at and beside Sb. In our tests it moved some heavy elements' by next to nothing, and Bi's in Bi₂Se₃ by over half."], "caution": "The crystal's structure or ground state is in some doubt; see the notes after the results.", "values": {"sites": {"Fe": {"isomer_shift_mm_per_s": 0.13, "quadrupole_splitting_mm_per_s": 0.23, "Vzz_1e21_V_per_m2": 1.38, "asymmetry": 0, "Vzz_axis": "along c (along its bonds to Sb and Zr)"}}}, "structure": {"cell": {"a": 4.32, "c": 20.992}, "sites": [["Zr", "3a", 0, 0, 0], ["Zr", "3a", 0, 0, 0.4947], ["Fe", "3a", 0, 0, 0.1198], ["Ni", "3a", 0, 0, 0.6233], ["Sb", "3a", 0, 0, 0.2454], ["Sb", "3a", 0, 0, 0.7497]], "relaxed_in": "r²SCAN", "starting_structure": "a calculated one, made by putting other elements into a structure from the Materials Project or the Crystallography Open Database and relaxing it with the learned potential PET-OMat"}, "ground_state": {"method": "r²SCAN", "program": "dft", "energy_above_hull_meV_per_atom": 0, "magnetic_order": "none"}, "notes_on_the_results": {"notes": ["By Löwdin's projections, Fe's d orbitals hold 7.16 electrons, and dxy + dx²−y² − (dxz + dyz)/2 − dz² is +0.02, with z along the axis of Vzz. These counts move charge from anions to cations, so they compare only between sites with like neighbours, and to about 0.03 electron. A positive imbalance makes Vzz more positive, but uneven p orbitals, which aren't counted, often outweigh it.", "The remaining notes are on the crystal's structure and ground state.", "Without spin–orbit coupling, a narrow gap in r²SCAN of a compound of Sb, Te, Hg or Tl can be too wide as well as too narrow."]}, "run_times": {"this_property": ["r²SCAN single point with electric field gradients (6 atoms, 392 k-points): 13 s on 4 vCPUs (AMD EPYC).", "r²SCAN single point (6 atoms, 392 k-points): 19 s on 4 vCPUs (AMD EPYC).", "Together these used 2.1 vCPU-minutes."]}}